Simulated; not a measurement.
{"formula": "Ce3FeInS7", "space_group": "P6_3", "property": "lattice thermal conductivity", "of": {"temperature_K": 600}, "method": {"name": "the phonons' Boltzmann equation with three-phonon, four-phonon and isotope scattering but none by spins, and wave-like tunnelling between branches, on forces from r²SCAN", "program": "The DFT code, phono3py 4.13 and FourPhonon 1.3, with our own scripts for the force constants", "known_error": "In our tests near 300 K, some in PBEsol, crystals that were too anharmonic for this method or had imaginary modes came out at 0.3 to 4 times the measured value."}, "notes": ["An element's sites are numbered in the order in which the structure lists them.", "Wavevectors q are in the reciprocal axes of the conventional cell.", "The remaining notes are on the crystal's structure and ground state.", "r²SCAN leaves the 4f electron of trivalent Ce at the Fermi level, which can make an insulator a metal. A partly filled 4f shell has several states in r²SCAN, and a calculation can end in one that is up to 0.1 eV per atom above the lowest.", "Beside the open 4f shell of trivalent Ce, Eu or Yb, the gap in r²SCAN usually opens at the 4f levels, and was 4 to 8 times too narrow in our tests on five oxides.", "r²SCAN can choose the wrong magnetic order, or give one to a crystal that really has none."], "caution": "Some of these results are doubtful; see the notes after them.", "values": {"conductivity_W_per_m_K": null}, "structure": {"cell": {"a": 10.053, "c": 6.337}, "sites": [["Ce", "6c", 0.1499, 0.3733, 0], ["Fe", "2a", 0, 0, 0.3177], ["In", "2b", "1/3", "2/3", 0.4296], ["S", "2b", "1/3", "2/3", 0.8092], ["S", "6c", 0.081, 0.5671, 0.2602], ["S", "6c", 0.0962, 0.2287, 0.5794]], "relaxed_in": "r²SCAN", "starting_structure": "a measured one from the Crystallography Open Database"}, "ground_state": {"method": "r²SCAN", "program": "dft", "energy_above_hull_meV_per_atom": 20, "magnetic_order": "ferrimagnetic", "kind_of_order_is_decided_in_this_method": false}, "notes_on_the_results": {"notes": ["The conductivity isn't settled, since at 600 K the calculated widths of its phonons are on average 11.5% of their frequencies, and we trust this perturbation theory only up to 8%. The fitted force constants give no imaginary phonon.", "The solution itself came to 0.59 W/(m K), as a mean over directions. That and the figures below may be far off, and count as no values. In our tests, crystals that were too anharmonic mostly came out at 0.4 to 0.9 times their measured conductivities, but CuI at 4 times. The force constants were fitted to the forces in 58 randomly displaced supercells, with Born charges found by perturbation theory with PBEsol+U, on the crystal as relaxed in that, with a U of 4 eV on Ce and 3.5 eV on Fe.", "By direction, the solution came to 0.49 W/(m K) in the plane of a and b, and 0.77 along c.", "The forces are those of the ferrimagnetic state that was calculated, at 0 K. Its spins then have less symmetry than the crystal, so the fit averages the force constants over their domains, and misses the harmonic forces by 2.4%. Heat that the spins carry is left out, and so is their scattering of phonons. That scattering would lower the lattice's part, above all where the spins are disordered. In our test at 300 K, MnF₂, MnO and MnTe, and NiO and Fe₂O₃ with a U, came out at 0.7 to 1.4 times their measured conductivities, but Cr₂O₃ at 3.4 times.", "The heat capacity is 1.76 MJ/(m³ K). In displacements as large as classical thermal motion's, the cubic forces are 29% of the harmonic ones. The strongest bonds set that figure, which says little of a loosely held atom. Over all the modes, most of which carry little heat, the phonons' widths are on average 11.5% of their frequencies. Four-phonon collisions make 13% of the scattering of those that carry the heat.", "Half of the heat is carried by phonons below 30 cm⁻¹, and nine tenths below 83, in a spectrum that reaches 364 and whose widest gap runs from 327 to 355. Half is carried by free paths of over 7.3 nm, in modes that hold 0.41% of the heat capacity. Half is carried by phonons that are faster than 2.0 km/s, and half by those that live longer than 3.1 ps. These medians follow whichever modes still carry the heat, so more scattering can raise them.", "By frequency, in steps of 20 cm⁻¹ from zero, the shares of the heat are 24, 45, 14, 8, 2, 2 and 2%, with 5% above 140. By branch, counted from the lowest at each wavevector, the first 6 carry 20, 27, 28, 3, 1 and 2%, and the other 66 together 19%.", "These are the 8 modes with the largest shares of the heat on this mesh of 225 wavevectors, each with its number of equivalent wavevectors, its frequency, speed and lifetime, and their joint share: branch 3 at q = (0, 0, 1/9), ×2, 24 cm⁻¹, 4.0 km/s, 16 ps, 9.7%; branch 3 at q = (1/5, 0, 1/9), ×12, 38 cm⁻¹, 3.2 km/s, 3.1 ps, 7.2%; branch 3 at q = (1/5, 0, 0), ×6, 29 cm⁻¹, 3.3 km/s, 4.7 ps, 7.0%; branch 2 at q = (1/5, 0, 0), ×6, 18 cm⁻¹, 2.3 km/s, 8.8 ps, 6.7%; branch 2 at q = (1/5, 0, 1/9), ×12, 19 cm⁻¹, 1.9 km/s, 5.5 ps, 4.5%; branch 1 at q = (1/5, 0, 1/9), ×12, 18 cm⁻¹, 2.0 km/s, 4.3 ps, 4.0%; branch 1 at q = (0, 0, 1/9), ×2, 12 cm⁻¹, 2.7 km/s, 13 ps, 3.6%; branch 2 at q = (0, 0, 1/9), ×2, 18 cm⁻¹, 2.5 km/s, 16 ps, 3.5%. The modes nearest Γ also stand for the longer waves that the mesh misses, so their shares, and those of the lowest frequencies, depend on the mesh.", "It would be 8% higher without four-phonon scattering, the same with one isotope of each element, and the same by relaxation times. Tunnelling between modes gives 53% of it, or 0.31 W/(m K), which is left out of the shares of the heat above. Our own correction for the longest sound waves, which phono3py's mesh samples poorly, gives 8% of the conductivity. In grains of 100 nm, whose walls scatter every phonon, it is 0.55 W/(m K), or 93% as much. That includes 0.31 W/(m K) of tunnelling, which was calculated again with the walls' scattering added to the modes' widths. Of the heat in those grains, tunnelling aside, half is carried below 32 cm⁻¹ and nine tenths below 97, and the lowest three branches carry 71%. With tunnelling, the conductivity within such a grain is 0.47 W/(m K) along a, 0.47 along b and 0.70 along c. Tunnelling isn't calculated again for the mean values without four-phonon scattering and with one isotope of each element, but is held at 0.31 W/(m K).", "By the fitted force constants, the lowest optical mode at Γ is 46 cm⁻¹, moving the atoms mostly perpendicular to c, with 87% of its kinetic energy on Ce and 12% on S; and the lowest mode of the waves that double the cell, at M, is 23 cm⁻¹, moving the atoms mostly perpendicular to c, with 63% of its kinetic energy on Ce, 19% on S (11% on S2) and 17% on In. Under 40 cm⁻¹ the fit can be off by tens of cm⁻¹, and can hide a weak instability. A mode can be low because its atoms are heavy, so these shares needn't show which atom is held most loosely.", "At 600 K its phonons are strongly damped. Heat then also shifts their frequencies, which is left out, and can change the value by a third or more.", "Its harmonic spectrum, by frozen waves, isn't settled, since with the k-points and the smearing of the runs for the forces, and no atom moved, a moment ended 2.0 μB from its value in the relaxed crystal. So its stability isn't known, and the same may have spoilt the numbers here.", "The remaining notes are on the crystal's structure and ground state.", "The magnetic order is undecided, since the runs disagree on how the lowest states rank.", "In its magnetic order, a distortion strains the crystal by up to 0.4% and shifts atoms by up to 0.04 Å, which is averaged out in the structure that is given."]}, "run_times": {"this_property": ["Drawing of randomly displaced supercells: 2 s on 4 vCPUs (AMD EPYC).", "r²SCAN single point, 60 runs (spin-polarised): from 5.2 min (72 atoms, 12 k-points) to 37 min (120 atoms, 12 k-points) on 16 vCPUs (AMD EPYC), summing to 18 h.", "r²SCAN single point, 2 runs (120 atoms, 24 k-points, spin-polarised): 31 min each on 32 vCPUs (AMD EPYC).", "PBEsol+U single point, 2 runs (24 atoms, 24 k-points, spin-polarised): 1.7 to 13 min each on 16 vCPUs (AMD EPYC).", "PBEsol+U single point (24 atoms, 80 k-points, spin-polarised): 6.3 min on 32 vCPUs (AMD EPYC).", "PBEsol+U single point, 2 runs (24 atoms, 12 k-points, spin-polarised, light settings): 83 s to 1.7 min each on 4 vCPUs (AMD EPYC).", "PBEsol+U search for the lowest filling of the orbitals, 2 runs (24 atoms, 8 k-points, spin-polarised, light settings): 3.0 to 12 min each on 4 vCPUs (AMD EPYC).", "PBEsol+U relaxation (24 atoms, 24 k-points, spin-polarised, 9 steps): 18 min on 16 vCPUs (AMD EPYC).", "PBEsol+U single point with band energies, 2 runs (24 atoms, 80 k-points, spin-polarised): 5.1 min (bands at 66 k-points) and 5.2 min (bands at 107 k-points) on 16 vCPUs (AMD EPYC).", "PBEsol+U DFPT permittivity and Born charges with their ground state (24 atoms, 36 k-points, 288-point k-mesh for the field's response in a reduced basis, spin-polarised): 20 min on 32 vCPUs (Intel Xeon).", "phono3py and FourPhonon, phonon Boltzmann transport with three-phonon scattering and randomly sampled four-phonon processes, after a fit of force constants to given forces (24 atoms, 225 three-phonon q-points): 3.3 min on 16 vCPUs (AMD EPYC).", "Together these used 350 vCPU-hours."]}}